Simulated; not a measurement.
{"subject": "A step of wet etching: the Si–C bond of Si(OSiH₃)(OH)₂–CH₃, attacked in water by HO₂⁻, as an oxidant, with 3 further water molecules", "context": "The cluster is a free molecule that stands for one site of a low-k organosilicate, with no lattice to hold it. The etchant is met in the SC-1 clean. Clusters and etchants are crossed systematically, so this needn't be a workable etch, and one step's rate isn't a film's etch rate.", "cluster_smiles": "O[Si:1](O)(O[SiH3])[CH3:2]", "etchant_smiles": "[O-:3][OH:4]", "numbered_atoms": "1 is the centre, 2 leaves it, and 3 or an atom like it attacks, and parts from 4. Protons on N, O, S and halogens are free to move, so the names are of the starting forms.", "total_charge": -1, "method": {"search": "A learned potential (OrbMol-v2), with a correction for the solvent that we fitted to DFT, searched at random for the complexes, intermediates and saddles, with protons passing directly or by way of the other molecules. It kept only paths on which the named etchant breaks the named bond, though a water may bind the centre too, and which leave the cluster's other bonds whole. So an attack by another of the molecules, on another bond or on a capping group may be faster. Most of that search ran on a quicker network that we taught to copy the potential, which then refined the lowest. All structures are closed shells, so no path by way of radicals, or of the solid's own electrons and holes, was searched.", "structures_and_vibrations": "B3LYP-D4 in PySCF, in a C-PCM continuum of water with SMD's radii (but at least 2 Å for metals), then converged the lowest candidates, followed each saddle downhill to both its ends by relaxations in short steps, and gave the vibrations, by differences of its forces. Its basis is def2-SVP on H to F, and def2-TZVP on heavier atoms without the main groups' f functions, with diffuse functions on N, chalcogens and halogens. Every structure, vibration and energy here is from DFT or beyond. ", "energies": "Final energies are single points by PySCF, in the def2-TZVPD basis with density fitting, in SMD's continuum of water at 25 °C, with SMD18's radii for Br and I and at least 2 Å for each metal. Elements past Kr have def2's scalar-relativistic core potentials, and there is no other relativity, no spin–orbit coupling and no counterpoise correction. The second continuum is C-PCM, with 1.2 times the van der Waals radii (1.32 Å for H, and at least 2.4 Å for metals) and no surface tensions. The values in a vacuum are on the same structures. There most ions with two or more negative charges don't bind their last electrons, which only the basis holds in. CCSD(T) is a composite estimate of its basis limit in a vacuum, with ωB97M-V's solvation energy added: Hartree–Fock in quadruple zeta, MP2's correlation extrapolated from triple and quadruple zeta (both by PySCF), and Psi4's DLPNO-CCSD(T) less its local MP2 in triple zeta, with its normal cut-offs, but for a tight one on pairs and looser ones on triples. The bases are jun-cc-pV(n+d)Z for H, B to F and Al to Cl, cc-pwCVnZ for the d block, and aug-cc-pwCVnZ less its highest diffuse shell for the heavier p block, with core potentials from Cu on. The d block's outer cores and the heavier p block's d shells are correlated, and other cores are frozen. On 14 small reactions of ours, the local approximation was 0.014 eV (0.6% of their mean size) from canonical CCSD(T) on average, and at most 0.04 eV (3%), and bound every complex a little too weakly.", "charges_and_bond_orders": "Charges, Wiberg's bond orders (both in intrinsic atomic orbitals) and frontier levels are ωB97M-V's in SMD. Atoms are numbered by their lines in that point's own structure, and angles are in degrees.", "free_energies": "A free energy adds to each method's energy the zero-point and thermal terms of a rigid rotor and harmonic oscillator, with Grimme's free-rotor entropy for soft modes, at 1 mol/L. Each state is the lowest arrangement that was found for it, with no symmetry number or entropy of conformers, so values are for one bond. Changes of conformer and of hydrogen bonds, the moves of protons away from an intermediate's centre or within the reactants' and products' complexes, and a metal's uptake of water are all taken to be fast.", "barriers_and_rates": "The barrier is the largest rise in free energy along the path, from the separate reactants, their complex, or any intermediate that is reached before that rise's top. B3LYP-D4, with estimated thermal terms, judges which minima off the path are so reached. But where such a minimum seemed deep enough to raise the barrier, and its way in lay within about 30 kJ/mol of that top, ωB97M-V at 25 °C settles it for all methods. Every method's barrier is along the path that is lowest by ωB97M-V, which needn't be its own lowest. Rates are Eyring's, with no tunnelling or recrossing. The continuum is that of pure water at 25 °C at every temperature, which is a rough stand-in for a hot or concentrated bath, and its own entropy is counted in the energy. Bringing molecules together costs a gas's entropy here, so a barrier from the separate reactants probably grows too fast with temperature, by roughly 15 kJ/mol in 100 K, and these rates give no reliable activation energy."}, "known_errors": "These calculations missed their check against measurements, in every method. On 31 measured rates of molecules in water, ωB97M-V's barriers are 13 kJ/mol (17%) off on average, which is over a hundredfold in rate. It orders 49 of 53 clearly different pairs of molecules' rates rightly, but its differences are about as far off as the measured ones are large. Against 19 etch rates of Si, Ge and their compounds, each taken as one site's barrier, it's 27 kJ/mol (30%) off, and orders only 16 of 21 clear pairs rightly, so it doesn't predict selectivities. Its 22 activation energies are 30 kJ/mol (51%) too low on average. No molecule tested an oxidation, fluoride's attack on Si, or any bond of Si or Ge but Si–O, and nothing tested HfO₂, ZrO₂, a low-k film or any III–V compound but AlN. In our oxidations by peroxides, ωB97M-V is on average 14 kJ/mol (about 12% of the barrier) above CCSD(T) at 100 highest saddles whose O–O is over 1.7 Å, by up to 49, but on average level with it at 292 shorter ones. So a barrier with a long O–O is probably too high, and its choice between two mechanisms with unlike O–O lengths is unreliable. The products' complex is the lowest oxidised form that was found, which may lie further steps beyond the last saddle. In our own tests, three new searches in place of the one, with an earlier and less thorough way of following them up, moved 102 barriers by 4 kJ/mol (6%) on average, 13 of them by over 10, and by at most 26. Converging and vibrating the structures again in a triple-zeta basis on every atom moved 21 smaller cases' barriers by 1.2 kJ/mol (1.4%) on average, and by at most 4. The forces leave out the grid's response. Adding it, on a finer grid, moved 34 structures' free energies by 0.3 kJ/mol on average (0.4% of a typical barrier), and by at most 3.", "separate_reactants": {"about": "The zero of every level is the cluster alone at 1 mol/L, and the etchant together with its waters at 1 mol/L, each in the continuum. The etchant's waters are arranged as in a further search, for forms with fewer hydrogen bonds, whose softer vibrations lower the free energy. ", "cluster": {"centre": "Si2", "centre's_charge": 1.86, "centre's_neighbours": [{"atoms": "Si2–C1", "group": "CH₃, which leaves", "length_ang": 1.839, "bond_order": 0.8, "charge": -0.94}, {"atoms": "Si2–O3", "group": "OH", "length_ang": 1.648, "bond_order": 0.75, "charge": -0.91, "hydrogen_bonds_accepted": 0, "angle_from_the_leaving_atom": 107}, {"atoms": "Si2–O4", "group": "OH", "length_ang": 1.653, "bond_order": 0.74, "charge": -0.92, "hydrogen_bonds_accepted": 0, "angle_from_the_leaving_atom": 114}, {"atoms": "Si2–O5", "group": "O(Si)", "length_ang": 1.635, "bond_order": 0.72, "charge": -1.02, "hydrogen_bonds_accepted": 0, "angle_from_the_leaving_atom": 112}], "highest_filled_eV": -10.98, "lowest_empty_eV": 0.73}, "etchant_with_its_waters": {"molecules": "HO₂⁻ + 3 H₂O", "highest_filled_eV": -8.871, "imaginary_modes_counted_as_real_per_cm": ["54i"]}}, "mechanism": "oxidation in several steps", "lowest_path_found": [{"point": "the reactants' complex", "molecules": "Si₂CH₇O₃⁻ + H₂O₂ + 3 H₂O", "free_energy_at_25_C_kJ_per_mol": {"ωB97M-V": 2.4, "PBE0-D3(BJ)": -2.9, "r²SCAN-D4": -5.6, "LC-ωPBE-D3(BJ)": 5.0, "ωB97M-V in C-PCM": -2.8}, "energy_without_thermal_terms_by_ωB97M-V_kJ_per_mol": -74.2, "centre": "Si2", "centre's_charge": 1.79, "centre's_neighbours": [{"atoms": "Si2–C6", "group": "CH₃, which leaves", "length_ang": 1.853, "bond_order": 0.78, "charge": -0.94}, {"atoms": "Si2–O1", "group": "OH", "length_ang": 1.667, "bond_order": 0.72, "charge": -0.94, "hydrogen_bonds_accepted": 0, "angle_from_the_leaving_atom": 108}, {"atoms": "Si2–O3", "group": "O", "length_ang": 1.606, "bond_order": 0.9, "charge": -1.03, "hydrogen_bonds_accepted": 3, "angle_from_the_leaving_atom": 115}, {"atoms": "Si2–O4", "group": "O(Si)", "length_ang": 1.668, "bond_order": 0.66, "charge": -1.03, "hydrogen_bonds_accepted": 0, "angle_from_the_leaving_atom": 107}]}, {"point": "saddle 1", "what": "Between the two ends of its descents, Si2–O7 forms.", "unstable_mode_per_cm": "131i", "that_mode_mostly_changes": ["Si2–O7"], "free_energy_at_25_C_kJ_per_mol": {"ωB97M-V": 48.9, "PBE0-D3(BJ)": 53.7, "r²SCAN-D4": 44.4, "LC-ωPBE-D3(BJ)": 57.5, "ωB97M-V in C-PCM": 42.5}, "energy_without_thermal_terms_by_ωB97M-V_kJ_per_mol": -32.0, "centre": "Si2", "centre's_charge": 1.79, "centre's_neighbours": [{"atoms": "Si2–C6", "group": "CH₃, which leaves", "length_ang": 1.854, "bond_order": 0.79, "charge": -0.92}, {"atoms": "Si2–O1", "group": "OH", "length_ang": 1.654, "bond_order": 0.76, "charge": -0.92, "hydrogen_bonds_accepted": 0, "angle_from_the_leaving_atom": 118}, {"atoms": "Si2–O3", "group": "OH", "length_ang": 1.682, "bond_order": 0.68, "charge": -0.86, "hydrogen_bonds_accepted": 2, "angle_from_the_leaving_atom": 118}, {"atoms": "Si2–O4", "group": "O(Si)", "length_ang": 1.689, "bond_order": 0.64, "charge": -1.03, "hydrogen_bonds_accepted": 0, "angle_from_the_leaving_atom": 103}, {"atoms": "Si2–O7", "group": "O(O)", "length_ang": 2.39, "bond_order": 0.19, "charge": -0.53, "hydrogen_bonds_accepted": 2, "angle_from_the_leaving_atom": 80}]}, {"point": "intermediate 1", "what": "an adduct", "molecules": "Si₂CH₉O₅⁻ + 3 H₂O", "free_energy_at_25_C_kJ_per_mol": {"ωB97M-V": 23.8, "PBE0-D3(BJ)": 31.1, "r²SCAN-D4": 22.8, "LC-ωPBE-D3(BJ)": 31.5, "ωB97M-V in C-PCM": 19.6}, "energy_without_thermal_terms_by_ωB97M-V_kJ_per_mol": -53.2, "centre": "Si2", "centre's_charge": 1.76, "centre's_neighbours": [{"atoms": "Si2–C6", "group": "CH₃, which leaves", "length_ang": 1.876, "bond_order": 0.76, "charge": -0.92}, {"atoms": "Si2–O1", "group": "OH", "length_ang": 1.687, "bond_order": 0.7, "charge": -0.91, "hydrogen_bonds_accepted": 0, "angle_from_the_leaving_atom": 120}, {"atoms": "Si2–O3", "group": "OH", "length_ang": 1.704, "bond_order": 0.66, "charge": -0.87, "hydrogen_bonds_accepted": 1, "angle_from_the_leaving_atom": 121}, {"atoms": "Si2–O4", "group": "O(Si)", "length_ang": 1.746, "bond_order": 0.56, "charge": -1.04, "hydrogen_bonds_accepted": 0, "angle_from_the_leaving_atom": 96}, {"atoms": "Si2–O7", "group": "O(O)", "length_ang": 1.908, "bond_order": 0.42, "charge": -0.5, "hydrogen_bonds_accepted": 2, "angle_from_the_leaving_atom": 86}], "imaginary_modes_counted_as_real_per_cm": ["33i", "8i"]}, {"point": "saddle 2", "what": "Between the two ends of its descents, C6–O8 forms, Si2–C6 breaks, O7–O8 breaks and H12 moves from O1 to O7.", "unstable_mode_per_cm": "555i", "that_mode_mostly_changes": ["O7–O8", "C6–O8"], "free_energy_at_25_C_kJ_per_mol": {"ωB97M-V": 132.8, "PBE0-D3(BJ)": 114.6, "r²SCAN-D4": 72.0, "LC-ωPBE-D3(BJ)": 163.8, "ωB97M-V in C-PCM": 123.5}, "energy_without_thermal_terms_by_ωB97M-V_kJ_per_mol": 51.7, "centre": "Si2", "centre's_charge": 1.82, "centre's_neighbours": [{"atoms": "Si2–C6", "group": "CH₃, which leaves", "length_ang": 2.097, "bond_order": 0.45, "charge": -0.77}, {"atoms": "Si2–O1", "group": "OH", "length_ang": 1.712, "bond_order": 0.63, "charge": -0.9, "hydrogen_bonds_accepted": 1, "angle_from_the_leaving_atom": 167}, {"atoms": "Si2–O3", "group": "OH", "length_ang": 1.687, "bond_order": 0.67, "charge": -0.89, "hydrogen_bonds_accepted": 1, "angle_from_the_leaving_atom": 93}, {"atoms": "Si2–O4", "group": "O(Si)", "length_ang": 1.675, "bond_order": 0.65, "charge": -1.03, "hydrogen_bonds_accepted": 0, "angle_from_the_leaving_atom": 90}, {"atoms": "Si2–O8", "group": "O(O)", "length_ang": 1.675, "bond_order": 0.67, "charge": -0.56, "hydrogen_bonds_accepted": 0, "angle_from_the_leaving_atom": 70}], "other_changing_bonds": [{"atoms": "C6–O8", "length_ang": 2.186, "bond_order": 0.29}, {"atoms": "O7–O8", "length_ang": 1.777, "bond_order": 0.63}]}, {"point": "the products' complex", "molecules": "Si₂CH₇O₄⁻ + 4 H₂O", "free_energy_at_25_C_kJ_per_mol": {"ωB97M-V": -321.7, "PBE0-D3(BJ)": -317.5, "r²SCAN-D4": -323.9, "LC-ωPBE-D3(BJ)": -314.7, "ωB97M-V in C-PCM": -328.4}, "energy_without_thermal_terms_by_ωB97M-V_kJ_per_mol": -411.0, "centre": "Si2", "centre's_charge": 1.86, "centre's_neighbours": [{"atoms": "Si2–C6", "group": "CH₃(O), which leaves", "length_ang": 2.733, "bond_order": 0, "charge": -0.21}, {"atoms": "Si2–O1", "group": "O", "length_ang": 1.581, "bond_order": 0.99, "charge": -1.09, "hydrogen_bonds_accepted": 2}, {"atoms": "Si2–O3", "group": "OH", "length_ang": 1.654, "bond_order": 0.72, "charge": -0.95, "hydrogen_bonds_accepted": 0}, {"atoms": "Si2–O4", "group": "O(Si)", "length_ang": 1.647, "bond_order": 0.68, "charge": -1.02, "hydrogen_bonds_accepted": 0}, {"atoms": "Si2–O8", "group": "O(C)", "length_ang": 1.673, "bond_order": 0.64, "charge": -0.76, "hydrogen_bonds_accepted": 1}]}], "barrier": {"at_25_C_kJ_per_mol": {"ωB97M-V": 132.8, "PBE0-D3(BJ)": 117.5, "r²SCAN-D4": 77.5, "LC-ωPBE-D3(BJ)": 163.8, "ωB97M-V in C-PCM": 126.4}, "range_over_the_methods_kJ_per_mol": 86.3, "that_range_as_percent_of_ωB97M-V's_barrier": 65, "by_ωB97M-V_it_runs": "from the separate reactants to saddle 2", "its_parts_by_ωB97M-V_kJ_per_mol": {"energy_in_a_vacuum": -22.2, "the_continuum": 73.9, "zero_point_energy": 16.1, "thermal_enthalpy": -7.0, "minus_T_times_entropy": 72.0}, "the_same_rise_by_the_structures'_B3LYP-D4_kJ_per_mol": 118.7}, "rates": [{"celsius": 25, "barrier_by_ωB97M-V_kJ_per_mol": 132.8, "log10_of_the_rate_per_second_with_1_mol_per_L_of_etchant": {"ωB97M-V": -10.5, "PBE0-D3(BJ)": -7.8, "r²SCAN-D4": -0.8, "LC-ωPBE-D3(BJ)": -15.9, "ωB97M-V in C-PCM": -9.3}, "log10_of_the_dilute_rate_constant_from_the_separate_reactants_by_ωB97M-V_L_per_mol_s": -10.5}, {"celsius": 80, "barrier_by_ωB97M-V_kJ_per_mol": 145.3, "log10_of_the_rate_per_second_with_1_mol_per_L_of_etchant": {"ωB97M-V": -8.6, "PBE0-D3(BJ)": -5.9, "r²SCAN-D4": 0.4, "LC-ωPBE-D3(BJ)": -13.2, "ωB97M-V in C-PCM": -7.3}}], "net_reaction": {"about": "That bond's reaction with the neutral reagent, between separate molecules in the continuum with no explicit water, each at 1 mol/L but for water, which is pure. The path's own products may differ from these, as by taking up water. Against eight measured equilibria, ωB97M-V's net reactions are 28 kJ/mol (109%) too favourable for the four in which HF replaces a borate's OH, and 6 (47%) off on average for the rest.", "smiles": "C[Si](O)(O)O[SiH3] + OO >> CO[Si](O)(O)O[SiH3] + O", "free_energy_at_25_C_kJ_per_mol": {"ωB97M-V": -326.9, "PBE0-D3(BJ)": -320.6, "r²SCAN-D4": -323.4, "LC-ωPBE-D3(BJ)": -326.1, "CCSD(T)": -336.6, "ωB97M-V in C-PCM": -328.5}, "energy_without_thermal_terms_by_ωB97M-V_kJ_per_mol": -343.6}, "other_saddles_or_held_points": {"about": "These are the structures' own B3LYP-D4 energies, with no thermal terms, above the reactants' complex. None is on the paths above.", "list": [{"between": ["the reactants' complex", "an adduct"], "is_a_saddle": true, "energy_kJ_per_mol": 76.8, "changing_bonds_ang": ["Si–O 2.06", "O–H 1.34", "O–H 1.11"]}]}, "starts_in_the_search": 7587, "series": ["Si–CH₃, with OH or OSiH₃ on the centre, in which what changes is the number of OSiH₃ groups on the centre", "Si(OSiH₃)(OH)₂–CH₃ with each etchant"], "structures_ang": {"the separate cluster": ["C -0.397 -0.706 -1.971", "Si 0.187 -0.639 -0.228", "O 1.637 -1.423 -0.179", "O -0.876 -1.294 0.856", "O 0.368 0.902 0.288", "Si 0.000 2.008 1.450", "H -0.552 -1.749 -2.290", "H -1.351 -0.166 -2.078", "H 0.341 -0.245 -2.646", "H 2.095 -1.509 0.671", "H -1.137 -2.221 0.750", "H 0.542 1.575 2.761", "H 0.614 3.298 1.059", "H -1.471 2.168 1.558"], "the reactants' complex": ["O -1.291 -1.302 -0.997", "Si 0.291 -0.790 -0.873", "O 0.700 -0.603 0.668", "O 0.380 0.675 -1.664", "Si -0.549 1.876 -2.278", "C 1.353 -1.977 -1.821", "O -1.217 -1.060 2.339", "O -2.335 -0.660 1.514", "O -2.004 1.993 1.646", "O 2.892 -1.736 1.634", "O 0.703 1.905 1.472", "H -1.823 -1.112 -0.192", "H -0.423 -0.918 1.709", "H -1.111 1.482 -3.596", "H 0.299 3.079 -2.459", "H -1.674 2.210 -1.368", "H 2.394 -1.619 -1.862", "H 0.992 -2.095 -2.855", "H 1.354 -2.970 -1.342", "H -2.293 0.341 1.560", "H -2.311 2.395 0.819", "H -1.011 2.033 1.594", "H 2.746 -2.691 1.579", "H 2.058 -1.329 1.254", "H 1.115 1.930 2.347", "H 0.764 0.944 1.174"], "saddle 1": ["O 0.699 -1.849 -0.015", "Si -0.445 -0.657 -0.088", "O -0.547 0.188 -1.539", "O -1.805 -1.632 -0.318", "Si -2.253 -3.180 -0.043", "C -0.840 0.260 1.474", "O 1.427 0.827 0.001", "O 1.984 1.000 -1.338", "O 0.783 3.265 0.635", "O 3.113 -0.841 1.017", "O -1.195 2.951 -1.315", "H 1.599 -1.606 0.290", "H -1.132 -0.228 -2.190", "H -1.577 -4.117 -0.977", "H -3.719 -3.283 -0.248", "H -1.935 -3.597 1.349", "H -1.431 1.161 1.244", "H -1.447 -0.382 2.132", "H 0.060 0.574 2.020", "H 1.190 0.793 -1.876", "H 1.526 3.827 0.369", "H 1.073 2.315 0.417", "H 3.880 -0.892 0.428", "H 2.549 -0.077 0.661", "H -0.525 3.188 -0.635", "H -1.034 1.995 -1.453"], "intermediate 1": ["O 0.659 -1.881 -0.534", "Si -0.279 -0.491 -0.350", "O -0.461 0.518 -1.712", "O -1.749 -1.354 -0.732", "Si -2.222 -2.907 -0.650", "C -0.830 0.062 1.355", "O 1.299 0.533 -0.036", "O 2.150 0.666 -1.209", "O 1.190 3.065 0.849", "O 3.012 -0.490 1.825", "O -0.746 3.261 -1.198", "H 1.605 -1.742 -0.386", "H -1.171 0.221 -2.299", "H -1.636 -3.742 -1.735", "H -3.702 -2.961 -0.793", "H -1.867 -3.541 0.650", "H -1.274 -0.790 1.895", "H -0.032 0.493 1.976", "H -1.622 0.822 1.244", "H 1.481 0.860 -1.898", "H 1.233 2.106 0.583", "H 0.801 3.060 1.735", "H 2.584 -1.300 2.137", "H 2.380 -0.119 1.159", "H -0.112 3.342 -0.452", "H -0.689 2.307 -1.427"], "saddle 2": ["O -1.286 0.184 -0.415", "Si -0.035 -0.807 0.204", "O 0.046 0.004 1.681", "O -0.924 -2.221 0.313", "Si -2.496 -2.576 -0.009", "C 1.734 -1.876 0.557", "O 0.527 0.608 -2.284", "O 1.065 -0.529 -1.029", "O -1.962 2.620 0.676", "O 0.816 2.703 1.365", "O 1.858 2.681 -1.220", "H -1.023 0.483 -1.308", "H 0.640 -0.386 2.339", "H -3.428 -1.762 0.811", "H -2.698 -4.007 0.330", "H -2.822 -2.382 -1.444", "H 1.376 -2.335 1.496", "H 2.623 -1.267 0.757", "H 1.951 -2.669 -0.166", "H 0.857 0.099 -3.042", "H -1.063 2.880 0.962", "H -1.804 1.718 0.307", "H 1.212 2.708 0.462", "H 0.611 1.758 1.533", "H 1.424 1.908 -1.674", "H 2.802 2.464 -1.203"], "the products' complex": ["O -1.265 0.098 -0.544", "Si -0.274 -0.611 0.463", "O -0.068 0.164 1.909", "O -0.715 -2.128 0.929", "Si -1.332 -3.553 0.404", "C 2.319 -1.465 0.330", "O -0.385 1.459 -2.631", "O 1.230 -0.751 -0.256", "O -2.146 2.490 0.150", "O 0.412 2.821 1.222", "O 1.845 1.890 -1.022", "H -0.739 0.917 -1.858", "H 0.146 1.123 1.812", "H -1.350 -4.499 1.544", "H -0.496 -4.115 -0.687", "H -2.716 -3.367 -0.101", "H 2.599 -1.032 1.304", "H 3.181 -1.400 -0.349", "H 2.060 -2.527 0.475", "H -1.013 2.189 -2.731", "H -1.876 1.550 -0.088", "H -2.806 2.397 0.852", "H 0.970 2.607 0.438", "H -0.504 2.866 0.860", "H 1.120 1.925 -1.688", "H 1.804 0.951 -0.735"]}, "run_times": ["search by a learned potential (OrbMol-v2) plus a model of solvation (26 atoms): 988 s on 32 vCPUs (Intel Xeon).", "convergence of saddles, with the descents to their ends, by B3LYP-D4 in C-PCM water, in PySCF, 5 runs (26 atoms): 74 to 962 s each on 8 vCPUs (AMD EPYC, Intel Xeon).", "relaxation of the lowest candidates by B3LYP-D4 in C-PCM water, in PySCF, 3 runs (26 atoms): 413 to 563 s each on 8 vCPUs (AMD EPYC, Intel Xeon).", "vibrations by B3LYP-D4 in C-PCM water, in PySCF, 6 runs (15 to 26 atoms): 139 to 1,747 s each on 16 vCPUs (AMD EPYC, Intel Xeon).", "search by a learned potential (OrbMol-v2) plus a model of solvation, 3 runs (12 to 15 atoms): 100 to 329 s each on 16 vCPUs (AMD EPYC, Intel Xeon).", "relaxation of the lowest candidates by B3LYP-D4 in C-PCM water, in PySCF, 5 runs (3 to 15 atoms): 17 to 220 s each on 4 vCPUs (AMD EPYC).", "vibrations by B3LYP-D4 in C-PCM water, in PySCF, 4 runs (3 to 14 atoms): 7 to 393 s each on 4 vCPUs (AMD EPYC).", "search by a learned potential (OrbMol-v2) plus a model of solvation, 2 runs (3 to 4 atoms): 10 to 60 s each on 4 vCPUs (AMD EPYC).", "def2-TZVPD single points in PySCF, in four functionals in SMD water, and in ωB97M-V also in C-PCM and a vacuum, 10 runs (3 to 26 atoms): 18 to 1,048 s each on 4 vCPUs (AMD EPYC, Intel Xeon)."]}